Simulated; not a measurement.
{"formula": "In2Sn2S5", "space_group": "C2/m", "property": "one free layer's structure and bands, and the energy to peel it off the crystal", "method": {"name": "r²SCAN+rVV10, with HSE06 for the gap that is marked so", "program": "dft", "known_error": "In our tests its exfoliation energies lay within the wide scatter of measurements for three crystals and 35% under the one measurement for a fourth, the gaps of 11 monolayers were on average a fifth narrower than tunnelling spectra give on a substrate (which itself narrows them), and the ionisation energies of three dichalcogenides were within 0.15 eV of the usual values on a substrate, so that with the narrow gaps their affinities came out 0.4 to 0.6 eV too large, while wide-gap BN's ionisation energy was 1.5 eV too small. Those tests were all without HSE06."}, "notes": ["X lies along the layer's a, and Y along its b.", "The layer's other figures leave out spin–orbit coupling.", "The layer was relaxed with about 14 Å of vacuum between its images, keeping its symmetry, and wasn't tested for distortions or unstable vibrations. Its cell is converged to about 0.3% by its stress, with any steps made between relaxations in fixed cells.", "The space group and the ground state are the bulk crystal's, as are the sizes of the errors in the later notes, though their warnings about the method hold for the layer too."], "caution": "Some of these results are doubtful; see the notes after them.", "values": {"exfoliation_energy_meV_per_Å2": 20.8, "exfoliation_energy_meV_per_atom": 61, "exfoliation_energy_without_relaxing_the_layer_meV_per_Å2": 26.3, "layer_band_gap_eV": 0.9, "layer_gap_is_direct": null, "layer_least_direct_gap_eV": 0.99, "layer_least_direct_gap_at": "Γ", "layer_band_gap_hse06_eV": 1.3, "layer_band_gap_with_spin_orbit_eV": 0.9, "layer_ionisation_energy_eV": 5.35, "layer_electron_affinity_eV": 4.45, "layer_magnetic_order": "none", "layer_thickness_between_outermost_nuclei_Å": 6.38, "layer_strain_when_freed_percent": {"least": -1.9, "greatest": -0.5}, "layer_spacing_in_the_crystal_Å": 8.48, "shortest_contact_between_layers_Å": 3.06}, "structure": {"free_layer": {"layer_group_in_its_standard_setting": "p2/m11", "cell": {"a": 3.988, "b": 6.503, "gamma": 90.0}, "columns": ["element", "x", "y", "height_Å"], "atoms": [["In", 0.0, 0.1407, -2.345], ["In", 0.0, 0.8593, 2.345], ["Sn", 0.5, 0.6786, -1.19], ["Sn", 0.5, 0.3214, 1.19], ["S", 0.5, 0.9536, -3.191], ["S", 0.0, 0.509, -2.625], ["S", 0.0, 0.0, 0.0], ["S", 0.0, 0.491, 2.625], ["S", 0.5, 0.0465, 3.191]], "relaxed_in": "r²SCAN+rVV10"}, "bulk_crystal": {"cell": {"a": 17.061, "b": 4.065, "c": 6.538, "beta": 96.12}, "sites": [["In", "4i", 0.1412, 0, 0.8843], ["Sn", "4i", 0.441, 0, 0.672], ["S", "2a", 0, 0, 0], ["S", "4i", 0.1431, 0, 0.516], ["S", "4i", 0.3213, 0, 0.9053]], "relaxed_in": "r²SCAN+rVV10", "starting_structure": "a calculated one from the Alexandria database"}}, "ground_state": {"method": "r²SCAN+rVV10", "program": "dft", "energy_above_hull_meV_per_atom": 85, "magnetic_order": "none"}, "notes_on_the_results": {"notes": ["The layer's gap comes out indirect, with its valence top at a point 0.2 of the way from Γ to X and its conduction bottom at Γ, but by under 0.1 eV, too little for the method to settle.", "In HSE06, by the DFT code, at the same positions and without spin–orbit coupling, the layer's gap is 1.30 eV, direct or nearly so. The crystal's gap in HSE06 is 0.61 eV.", "In the DFT code's r²SCAN+rVV10, the layer's gap is 0.90 eV with spin–orbit coupling and 0.90 eV without.", "The shortest contact between the crystal's layers is In–S, which may be partly a chemical bond, unlike those in the van der Waals crystals of our tests.", "The remaining notes are on the crystal's structure and ground state.", "In r²SCAN+rVV10, a gap as narrow as this crystal's is often half the real one, or less."]}, "run_times": {"this_property": ["r²SCAN+rVV10 single point, 13 runs (9 atoms, 200 k-points): 8 to 12 s each on 16 vCPUs (AMD EPYC), summing to 2.1 min.", "r²SCAN+rVV10 single point, 4 runs (9 atoms): from 12 s (24 k-points, cell with vacuum) to 24 s (200 k-points) on 4 vCPUs (AMD EPYC), summing to 70 s.", "r²SCAN+rVV10 relaxation in a fixed cell, 4 runs (9 atoms, 40 k-points, cell with vacuum): from 10 s (4 steps) to 15 s (6 steps) on 16 vCPUs (AMD EPYC), summing to 48 s.", "r²SCAN+rVV10 single point with band energies, 4 runs (9 atoms, 40 k-points, cell with vacuum): from 9 s (bands at 20 k-points) to 17 s (bands at 88 k-points) on 16 vCPUs (AMD EPYC), summing to 50 s.", "HSE06 single point with band energies (9 atoms, 30 k-points, bands at 3 k-points): 36 s on 32 vCPUs (AMD EPYC).", "HSE06 single point with band energies, 2 runs (9 atoms, 80 k-points): 28 s (bands at 5 k-points) and 34 s (bands at 3 k-points) on 16 vCPUs (AMD EPYC).", "r²SCAN+rVV10+SOC single point with band energies (9 atoms, 24 k-points, bands at 14 k-points, cell with vacuum): 23 s on 16 vCPUs (AMD EPYC).", "Together these used 1.8 vCPU-hours."]}}